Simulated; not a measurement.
{"series": "the step H in the O vacancy → the vacancy + H on a nearby anion, in a cell of charge +1, at the O vacancy of amorphous InGaZnO₄ in a stack of amorphous SiO₂ on amorphous InGaZnO₄ (model 2), by its depth at interface 1, amorphous InGaZnO₄ under amorphous SiO₂", "what_changes": "its depth, and with it the local bonds and strain, which differ from site to site", "about": "These values are gathered from the members' own records, and the series may have further members that aren't given here. A pair of members is compared in the methods that have both. The methods disagree on it if two put it in opposite orders, each by more than any stated margin, and it's otherwise too close to tell if one is within that margin. Signs are counted likewise. A percentage is null where the mean size is within the margin. Agreement between methods doesn't show that they're right.", "quantities": [{"quantity": "the barrier from the start, in eV", "methods_and_checks": ["Plane-wave PAW DFT, with waves that fade out about a cutoff of 510 eV and end at 561, the one k-point (¼, ¼, ¼) and 0.01 eV of Gaussian smearing. A learned potential proposed each route, and r²SCAN and HSE06 each relaxed its ends and its elastic band, unless a member's note says otherwise. The other hybrids are single points on HSE06's path, and the other functionals on r²SCAN's. Each member has its own lowest route, so the partner atoms can differ, as well as what the series changes. A route has a start and an end. Each is this route's own local minimum, with the reactants or the products side by side, and their lowest form can lie well under it. Against 10 measured activation energies of H₂'s reaction with dangling bonds and of the H's loss, with zero-point terms, HSE06 was 0.35 eV off on average (16% of their size). That missed our marks, but beat predicting no change between like cases. The others' mean misses were: HISS 0.36 eV (17%), r²SCAN 0.39 eV (18%). At the Si and Ge of a channel, its barriers counted from H₂ in the gas were on average 0.33 eV too low (21%), and its energies to free an H atom 0.48 eV too high (18%). Some of the measured barriers count from H₂ dissolved in the oxide, which could move that first error by 0.1 eV (6%) either way. Those are all in Si, SiGe, SiC or SiO₂, and no other material's, passivant's or step's energy was checked."], "members": [{"member": "at a depth of 1.2 Å (O76, which was bonded to two Zn and one In)", "note": "In r²SCAN another route's end, with the products placed otherwise, lies 0.53 eV under this one's, so the barrier from there is that much higher. The two paths differ in whether In24–O212 changes, so some of the functionals' spread may come from that.", "HSE06": 1.33, "HISS": 1.5, "r²SCAN": 1.35}, {"member": "at a depth of 2.3 Å (O106, which was bonded to one Ga, one In and one Zn)", "note": "In HSE06 and r²SCAN an atom over 5 Å away moves by over 0.4 Å between the ends, so the energies may include a change in the stack itself. In r²SCAN another route's end, with the products placed otherwise, lies 0.37 eV under this one's, so the barrier from there is that much higher. The two paths differ in whether Zn56–O86 and In36–O87 change, so some of the functionals' spread may come from that. HSE06's end relaxed to another structure than r²SCAN's, with an atom over 0.7 Å away, so their reaction energies and the barriers from there can't be compared.", "HSE06": 1.51, "HISS": 1.72, "r²SCAN": 1.39}, {"member": "at a depth of 3.2 Å (O131, which was bonded to two Ga and one Zn)", "note": "In HSE06 the program warned that an end may lie above its minimum, which would make the barrier from it too low.", "HSE06": 1.3, "HISS": 1.5, "r²SCAN": 1.38}, {"member": "at a depth of 6.6 Å (O110, which was bonded to three Ga and one In)", "note": "In r²SCAN another route's end, with the products placed otherwise, lies 0.20 eV under this one's, so the barrier from there is that much higher. The two paths differ in whether In40–O214, Zn57–O88, Ga1–Ga4, In40–O78 and Zn46–O88 change, so some of the functionals' spread may come from that.", "HSE06": 1.42, "HISS": 1.67, "r²SCAN": 1.39}], "agreement": {"margin": 0.05, "all methods": {"on_each_member's_sign": {"agree": 4, "disagree": 0}, "on_each_pair's_order": {"agree": 0, "disagree": 0, "too_close_to_tell": 6}}, "HISS against HSE06": {"on_each_member's_sign": {"agree": 4, "disagree": 0}, "on_each_pair's_order": {"agree": 4, "disagree": 0, "too_close_to_tell": 2}, "mean_difference": 0.207, "mean_absolute_difference_as_percent_of_the_mean_size": 14.9, "mean_absolute_difference_in_changes_between_members_as_percent_of_their_mean_size": 34.7}, "r²SCAN against HSE06": {"on_each_member's_sign": {"agree": 4, "disagree": 0}, "on_each_pair's_order": {"agree": 0, "disagree": 0, "too_close_to_tell": 6}, "mean_difference": -0.0125, "mean_absolute_difference_as_percent_of_the_mean_size": 4.5, "mean_absolute_difference_in_changes_between_members_as_percent_of_their_mean_size": 90.3}}}, {"quantity": "the reverse barrier, in eV", "methods_and_checks": ["Plane-wave PAW DFT, with waves that fade out about a cutoff of 510 eV and end at 561, the one k-point (¼, ¼, ¼) and 0.01 eV of Gaussian smearing. A learned potential proposed each route, and r²SCAN and HSE06 each relaxed its ends and its elastic band, unless a member's note says otherwise. The other hybrids are single points on HSE06's path, and the other functionals on r²SCAN's. Each member has its own lowest route, so the partner atoms can differ, as well as what the series changes. A route has a start and an end. Each is this route's own local minimum, with the reactants or the products side by side, and their lowest form can lie well under it. Against 10 measured activation energies of H₂'s reaction with dangling bonds and of the H's loss, with zero-point terms, HSE06 was 0.35 eV off on average (16% of their size). That missed our marks, but beat predicting no change between like cases. The others' mean misses were: HISS 0.36 eV (17%), r²SCAN 0.39 eV (18%). At the Si and Ge of a channel, its barriers counted from H₂ in the gas were on average 0.33 eV too low (21%), and its energies to free an H atom 0.48 eV too high (18%). Some of the measured barriers count from H₂ dissolved in the oxide, which could move that first error by 0.1 eV (6%) either way. Those are all in Si, SiGe, SiC or SiO₂, and no other material's, passivant's or step's energy was checked."], "members": [{"member": "at a depth of 1.2 Å (O76, which was bonded to two Zn and one In)", "note": "In r²SCAN another route's end, with the products placed otherwise, lies 0.53 eV under this one's, so the barrier from there is that much higher. The two paths differ in whether In24–O212 changes, so some of the functionals' spread may come from that.", "HSE06": 0.71, "HISS": 0.77, "r²SCAN": 0.6}, {"member": "at a depth of 2.3 Å (O106, which was bonded to one Ga, one In and one Zn)", "note": "The two functionals' paths differ, so only the values on HSE06's are given here. In HSE06 and r²SCAN an atom over 5 Å away moves by over 0.4 Å between the ends, so the energies may include a change in the stack itself. In r²SCAN another route's end, with the products placed otherwise, lies 0.37 eV under this one's, so the barrier from there is that much higher. The two paths differ in whether Zn56–O86 and In36–O87 change, so some of the functionals' spread may come from that. HSE06's end relaxed to another structure than r²SCAN's, with an atom over 0.7 Å away, so their reaction energies and the barriers from there can't be compared.", "HSE06": 2.01, "HISS": 2.16}, {"member": "at a depth of 3.2 Å (O131, which was bonded to two Ga and one Zn)", "note": "In HSE06 the program warned that an end may lie above its minimum, which would make the barrier from it too low.", "HSE06": 0.45, "HISS": 0.5, "r²SCAN": 0.47}, {"member": "at a depth of 6.6 Å (O110, which was bonded to three Ga and one In)", "note": "In r²SCAN another route's end, with the products placed otherwise, lies 0.20 eV under this one's, so the barrier from there is that much higher. The two paths differ in whether In40–O214, Zn57–O88, Ga1–Ga4, In40–O78 and Zn46–O88 change, so some of the functionals' spread may come from that.", "HSE06": 1.21, "HISS": 1.34, "r²SCAN": 1.04}], "agreement": {"margin": 0.05, "all methods": {"on_each_member's_sign": {"agree": 4, "disagree": 0}, "on_each_pair's_order": {"agree": 6, "disagree": 0}}, "HISS against HSE06": {"on_each_member's_sign": {"agree": 4, "disagree": 0}, "on_each_pair's_order": {"agree": 6, "disagree": 0}, "mean_difference": 0.0975, "mean_absolute_difference_as_percent_of_the_mean_size": 8.9, "mean_absolute_difference_in_changes_between_members_as_percent_of_their_mean_size": 7.1}, "r²SCAN against HSE06": {"on_each_member's_sign": {"agree": 3, "disagree": 0}, "on_each_pair's_order": {"agree": 3, "disagree": 0}, "mean_difference": -0.0867, "mean_absolute_difference_as_percent_of_the_mean_size": 12.7, "mean_absolute_difference_in_changes_between_members_as_percent_of_their_mean_size": 25.0}}}, {"quantity": "the reaction energy, in eV", "methods_and_checks": ["Plane-wave PAW DFT, with waves that fade out about a cutoff of 510 eV and end at 561, the one k-point (¼, ¼, ¼) and 0.01 eV of Gaussian smearing. A learned potential proposed each route, and r²SCAN and HSE06 each relaxed its ends and its elastic band, unless a member's note says otherwise. The other hybrids are single points on HSE06's path, and the other functionals on r²SCAN's. Each member has its own lowest route, so the partner atoms can differ, as well as what the series changes. A route has a start and an end. Each is this route's own local minimum, with the reactants or the products side by side, and their lowest form can lie well under it. Against 10 measured activation energies of H₂'s reaction with dangling bonds and of the H's loss, with zero-point terms, HSE06 was 0.35 eV off on average (16% of their size). That missed our marks, but beat predicting no change between like cases. The others' mean misses were: HISS 0.36 eV (17%), r²SCAN 0.39 eV (18%). At the Si and Ge of a channel, its barriers counted from H₂ in the gas were on average 0.33 eV too low (21%), and its energies to free an H atom 0.48 eV too high (18%). Some of the measured barriers count from H₂ dissolved in the oxide, which could move that first error by 0.1 eV (6%) either way. Those are all in Si, SiGe, SiC or SiO₂, and no other material's, passivant's or step's energy was checked."], "members": [{"member": "at a depth of 1.2 Å (O76, which was bonded to two Zn and one In)", "note": "In r²SCAN another route's end, with the products placed otherwise, lies 0.53 eV under this one's, so the barrier from there is that much higher. The two paths differ in whether In24–O212 changes, so some of the functionals' spread may come from that.", "HSE06": 0.62, "HISS": 0.73, "r²SCAN": 0.75}, {"member": "at a depth of 2.3 Å (O106, which was bonded to one Ga, one In and one Zn)", "note": "The two functionals' paths differ, so only the values on HSE06's are given here. In HSE06 and r²SCAN an atom over 5 Å away moves by over 0.4 Å between the ends, so the energies may include a change in the stack itself. In r²SCAN another route's end, with the products placed otherwise, lies 0.37 eV under this one's, so the barrier from there is that much higher. The two paths differ in whether Zn56–O86 and In36–O87 change, so some of the functionals' spread may come from that. HSE06's end relaxed to another structure than r²SCAN's, with an atom over 0.7 Å away, so their reaction energies and the barriers from there can't be compared.", "HSE06": -0.5, "HISS": -0.44}, {"member": "at a depth of 3.2 Å (O131, which was bonded to two Ga and one Zn)", "note": "In HSE06 the program warned that an end may lie above its minimum, which would make the barrier from it too low.", "HSE06": 0.85, "HISS": 0.99, "r²SCAN": 0.91}, {"member": "at a depth of 6.6 Å (O110, which was bonded to three Ga and one In)", "note": "In r²SCAN another route's end, with the products placed otherwise, lies 0.20 eV under this one's, so the barrier from there is that much higher. The two paths differ in whether In40–O214, Zn57–O88, Ga1–Ga4, In40–O78 and Zn46–O88 change, so some of the functionals' spread may come from that.", "HSE06": 0.21, "HISS": 0.33, "r²SCAN": 0.35}], "agreement": {"margin": 0.05, "all methods": {"on_each_member's_sign": {"agree": 4, "disagree": 0}, "on_each_pair's_order": {"agree": 6, "disagree": 0}}, "HISS against HSE06": {"on_each_member's_sign": {"agree": 4, "disagree": 0}, "on_each_pair's_order": {"agree": 6, "disagree": 0}, "mean_difference": 0.108, "mean_absolute_difference_as_percent_of_the_mean_size": 19.7, "mean_absolute_difference_in_changes_between_members_as_percent_of_their_mean_size": 5.6}, "r²SCAN against HSE06": {"on_each_member's_sign": {"agree": 3, "disagree": 0}, "on_each_pair's_order": {"agree": 3, "disagree": 0}, "mean_difference": 0.11, "mean_absolute_difference_as_percent_of_the_mean_size": 19.6, "mean_absolute_difference_in_changes_between_members_as_percent_of_their_mean_size": 12.5}}}]}